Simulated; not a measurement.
{"formula": "Ag2PtF6", "space_group": "R-3", "property": "Seebeck coefficient against doping and temperature", "of": {"carriers": "electrons"}, "method": {"name": "Boltzmann equation at a constant relaxation time, on r²SCAN's bands with spin–orbit coupling and without rVV10", "program": "The DFT code and BoltzTraP2 26.3.1", "known_error": "In our only tests with gaps over 1 eV in r²SCAN, on three oxides and TiCoSb, whose gaps reach 2.2 eV, it fell short of all 14 measured coefficients, typically by a third."}, "notes": ["BoltzTraP2 interpolated the bands from 89 k-points that symmetry leaves distinct, and misses further points near the edges by about 2 meV.", "Each mass is that of one parabolic band with as many electrons and the same conductivity or Seebeck coefficient.", "The values without an axis are for grains of all orientations side by side.", "While one sign of carrier conducts, the coefficient depends on how the relaxation time changes with energy, and not on its length. The second set of values has scattering in proportion to the density of states, which in doped crystals missed measurements by more, nearly always falling short, and sometimes had the wrong sign.", "Doping only moves the Fermi level in the static crystal's bands, which is crude at 10²¹ per cm³. Phonon drag and polarons are left out, and whether the crystal can be so doped or so heated isn't calculated.", "The remaining notes are on the crystal's structure and ground state.", "r²SCAN+rVV10 puts Cu's and Ag's filled d levels too high, so such a compound's gap is typically 1 to 2 eV too narrow, and can close."], "caution": "Some of these results are doubtful; see the notes after them.", "values": {"net_doping_per_cm3": [1e+18, 1e+19, 1e+20, 1e+21], "seebeck_coefficient_microvolt_per_K": {"300 K": [-770, -571, -374, -180], "600 K": [-821, -623, -424, -225], "900 K": [-846, -648, -449, -249]}, "seebeck_coefficient_with_scattering_by_density_of_states_microvolt_per_K": {"300 K": [-714, -516, -318, -130], "600 K": [-803, -607, -409, -216], "900 K": [-926, -731, -535, -348]}, "seebeck_coefficient_by_axis_microvolt_per_K": {"a": {"300 K": [-769, -571, -373, -180], "600 K": [-820, -622, -423, -224], "900 K": [-844, -646, -448, -248]}, "c": {"300 K": [-771, -572, -374, -181], "600 K": [-823, -625, -426, -227], "900 K": [-849, -650, -452, -252]}}, "conductivity_over_relaxation_time_1e18_per_ohm_m_s": {"300 K": [0.0051, 0.051, 0.5, 4.6], "600 K": [0.003, 0.03, 0.29, 2.7], "900 K": [0.002, 0.02, 0.2, 1.9]}, "conductivity_over_relaxation_time_by_axis_1e18_per_ohm_m_s": {"a": {"300 K": [0.0049, 0.048, 0.48, 4.3], "600 K": [0.0028, 0.028, 0.28, 2.6], "900 K": [0.0019, 0.019, 0.19, 1.8]}, "c": {"300 K": [0.0056, 0.056, 0.55, 5.0], "600 K": [0.0033, 0.033, 0.33, 3.0], "900 K": [0.0022, 0.022, 0.22, 2.1]}}, "fermi_level_above_the_conduction_band_bottom_eV": {"300 K": [-0.17, -0.12, -0.05, 0.01], "600 K": [-0.41, -0.29, -0.17, -0.05], "900 K": [-0.66, -0.48, -0.3, -0.12]}, "conductivity_mass_in_electron_masses": {"300 K": [5.5, 5.5, 5.6, 6.2], "600 K": [9.5, 9.5, 9.6, 10], "900 K": [14, 14, 14, 15]}, "seebeck_mass_in_electron_masses": {"300 K": [8.5, 8.5, 8.5, 8.1], "600 K": [6.3, 6.3, 6.3, 5.9], "900 K": [5.1, 5.1, 5.1, 4.8]}, "highest_power_factor_over_relaxation_time_1e10_W_per_m_K2_s": {"300 K": 15, "600 K": 14, "900 K": 12}, "doping_at_that_power_factor_per_cm3": {"300 K": 1e+21, "600 K": 1e+21, "900 K": 1e+21}, "seebeck_coefficient_at_that_power_factor_microvolt_per_K": {"300 K": -180, "600 K": -225, "900 K": -249}, "gap_of_these_bands_eV": 2.57}, "structure": {"cell": {"a": 6.052, "c": 11.534}, "sites": [["Ag", "6c", 0, 0, 0.2899], ["Pt", "3a", 0, 0, 0], ["F", "18f", 0.0412, 0.2926, 0.0879]], "relaxed_in": "r²SCAN+rVV10", "starting_structure": "a calculated one, made by putting other elements into a structure from the Materials Project or the Crystallography Open Database and relaxing it with the learned potential PET-OMat"}, "ground_state": {"method": "r²SCAN+rVV10", "program": "dft", "energy_above_hull_meV_per_atom": 0, "magnetic_order": "none"}, "notes_on_the_results": {"notes": ["The electrons are so heavy that they may hop rather than move in bands, which the calculation assumes.", "The bands have a gap of 2.57 eV, against a gap of 2.58 eV without spin–orbit coupling.", "Within 0.3 eV of their bottom, the conduction bands have minima at the zone-boundary point k = (0, 0.5, 1) (3 valleys), at Γ (one valley, 0.09 eV higher), at a point near k = (0.66, −0.62, 0.25) (6 valleys, 0.23 eV higher) and at Γ (one valley, 0.24 eV higher). Here k is in the reciprocal axes of the conventional cell. Valleys with a barrier of under 15 meV between them count as one.", "The highest power factor is sought among the dopings of 10¹⁷ to 10²¹ per cm³ that give the coefficient the carriers' own sign, and leave the Fermi level within 0.5 eV of the gap. At 300, 600 and 900 K it is still rising at one of those limits.", "The remaining notes are on the crystal's structure and ground state.", "The crystal's relaxation moved far from the starting structure."]}, "run_times": {"this_property": ["r²SCAN single point, 2 runs (9 atoms): 6 s (80 k-points) and 10 s (7×7×7 k-mesh) on 4 vCPUs (AMD EPYC).", "r²SCAN single point with band energies, 2 runs (9 atoms, 80 k-points): 7 s (bands at 22 k-points) and 13 s (bands at 92 k-points) on 4 vCPUs (AMD EPYC).", "r²SCAN+SOC single point with band energies, 2 runs (9 atoms, 80 k-points): 13 s (bands at 60 k-points) and 17 s (bands at 69 k-points) on 16 vCPUs (Intel Xeon).", "BoltzTraP2, band interpolation and Boltzmann transport (9 atoms, 14 bands, 89 irreducible k-points): 10 s on 4 vCPUs (AMD EPYC).", "BoltzTraP2, band interpolation and search for valleys (9 atoms, 14 bands, 89 irreducible k-points): 4 s on 4 vCPUs (AMD EPYC).", "Together these used 11 vCPU-minutes."]}}